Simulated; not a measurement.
{"formula": "Hf2FeAl3", "space_group": "P6_3/mmc", "property": "altermagnetism and spin splitting", "method": {"name": "r²SCAN", "program": "dft", "known_error": "Its classing of a given order agreed with a second analysis for all 137 antiferromagnets in our tests, so it is as sure as the calculated order and structure."}, "notes": ["The values leave out spin–orbit coupling.", "The remaining notes are on the crystal's structure and ground state.", "r²SCAN can give a metal moments that are too large, or that the real one lacks, and can choose the wrong order."], "caution": "The crystal's structure or ground state is in some doubt; see the notes after the results.", "structure": {"cell": {"a": 5.204, "c": 8.403}, "sites": [["Hf", "4f", "1/3", "2/3", 0.059], ["Fe", "2a", 0, 0, 0], ["Al", "6h", 0.8332, 0.6664, 0.25]], "relaxed_in": "r²SCAN", "starting_structure": "a calculated one from the Alexandria database"}, "values": {"is_altermagnet": false, "largest_spin_moment_within_a_sphere_μB": 2.42, "best_other_order_less_best_altermagnet_meV_per_magnetic_atom": -52}, "ground_state": {"method": "r²SCAN", "program": "dft", "energy_above_hull_meV_per_atom": 0, "magnetic_order": "antiferromagnetic"}, "notes_on_the_results": {"notes": ["In the calculated order, spins are opposed in all of the Fe–Fe pairs at 4.20 Å and in 2/3 at 5.20 Å. The real crystal's pattern can be another.", "It isn't an altermagnet, since a translation takes one spin's atoms to the other's, which makes the two spins' bands the same at every k-point. Of the orders that were searched, the best altermagnet lies 52 meV per Fe higher. That compares the best order of each sort on the structure and k-points of the search's rougher runs, and so leaves out what each gains by relaxing.", "The remaining notes are on the crystal's structure and ground state.", "A non-collinear magnetic order, of which none was calculated, is likely to be lower.", "In its magnetic order, a distortion shifts atoms by up to 0.01 Å, which is averaged out in the structure that is given."]}}